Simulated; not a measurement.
{"formula": "Ga4BiAs3", "space_group": "P-43m", "property": "quasiparticle band gap", "method": {"name": "G₀W₀ from HSE06, without phonons or spin–orbit coupling", "program": "dft", "known_error": "In our tests on nine simple compounds of Tl, Pb or Bi, G₀W₀ from r²SCAN was 0.7 eV too wide on average without spin–orbit coupling, and a start from HSE06 adds about 0.25 eV."}, "notes": ["Spin–orbit coupling on Bi can narrow the gap by tenths of an eV or more where its p or d states form a band edge, above all a degenerate one.", "The DFT code gives the quasiparticle levels, and our own scripts extrapolate them in plane waves and k-points and interpolate them onto a denser mesh of k-points."], "caution": "The crystal's structure or ground state is in some doubt; see the notes after the results.", "values": {"band_gap_eV": 0.4, "gap_type": "direct", "valence_top_at": "Γ", "conduction_bottom_at": "Γ", "least_direct_gap_eV": 0.4, "numerical_error_eV": 0.06, "quasiparticle_weight_at_valence_top": 0.75, "quasiparticle_weight_at_conduction_bottom": 0.76, "gap_between_the_same_states_in_HSE06_eV": 0.32, "gap_between_the_same_states_with_bare_exchange_eV": 4.5, "band_gap_with_spin_orbit_eV": null}, "structure": {"cell": {"a": 5.815}, "sites": [["Ga", "4e", 0.2615, 0.2615, 0.2615], ["Bi", "1a", 0, 0, 0], ["As", "3c", 0, 0.5, 0.5]], "relaxed_in": "r²SCAN+rVV10", "starting_structure": "a calculated one from the Materials Project"}, "ground_state": {"method": "r²SCAN+rVV10", "program": "dft", "energy_above_hull_meV_per_atom": 57, "band_gap_eV": 0.0, "band_gap_with_spin_orbit_eV": 0.0, "magnetic_order": "none"}, "notes_on_the_results": {"notes": ["On 125 k-points, with the screening and the empty bands cut off at 100 eV, G₀W₀'s gap is an unconverged 0.51 eV. Extrapolating the mesh, from 54 and 125 points, changes that by 0.00 eV. Extrapolating the basis, by runs with harder PAW files and cutoffs of up to 260 eV on a coarser mesh, and by a remainder that is fitted to higher cutoffs in small cells, changes it by −0.11 eV. The numerical error is about ±0.06 eV, mostly from the basis.", "The gap with spin–orbit coupling isn't given. The coupling's effect is taken from r²SCAN's band edges, and without a hybrid the crystal has hardly any gap.", "The remaining notes are on the crystal's structure and ground state.", "The ground state's bands, in r²SCAN+rVV10, touch or overlap only slightly, and that functional can close a real gap."]}, "run_times": {"this_property": ["G₀W₀@HSE06 quasiparticle energies with their ground state, 5 runs (8 atoms): from 20 s (4 k-points, 556 bands, 105 eV screening cutoff) to 2.1 min (54 k-points, 503 bands, 100 eV screening cutoff) on 16 vCPUs, summing to 5.2 min.", "G₀W₀@HSE06 quasiparticle energies with their ground state (8 atoms, 4 k-points, 503 bands, 100 eV screening cutoff): 14 s on 4 vCPUs (AMD EPYC).", "r²SCAN+rVV10 single point with band energies (8 atoms, 256 k-points, bands at 6 k-points): 5 s on 4 vCPUs (AMD EPYC 9R45).", "r²SCAN single point, 2 runs (8 atoms): 8 s (54 k-points) and 11 s (500 k-points) on 4 vCPUs (AMD EPYC).", "r²SCAN single point with band energies, 2 runs (8 atoms, 256 k-points): 10 s (bands at 2 k-points) and 18 s (bands at 55 k-points) on 4 vCPUs (AMD EPYC).", "r²SCAN single point with band energies (8 atoms, 256 k-points, bands at 146 k-points): 16 s on 16 vCPUs (AMD EPYC).", "Together these used 92 vCPU-minutes."]}}